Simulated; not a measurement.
{"formula": "BaMnTeO6", "space_group": "P312", "property": "band gap and magnetic moments under pressure", "method": {"name": "r²SCAN+U (U = 1.7 eV on Mn), from cells of slightly less and more volume with the shape and atoms relaxed, at 0 K", "program": "dft", "known_error": "In our tests of r²SCAN on nine mostly stiff crystals without moments, the gap's dE/d ln V was on average 1.0 eV from the measured one and its dE/dP 7 meV per GPa, though a soft crystal's error per GPa can be many times that, and those tests say nothing of a magnet's slopes."}, "notes": ["The slopes leave out spin–orbit coupling, which can change them.", "The remaining notes are on the crystal's structure and ground state.", "In our tests on oxides, the gap in r²SCAN with a U missed measured ones by 0.5 eV on average, and was about as often too wide as too narrow.", "r²SCAN+U can choose the wrong magnetic order, or give one to a crystal that really has none."], "values": {"gap_slope_with_pressure_meV_per_GPa": 32.5, "gap_slope_with_log_volume_eV": -3.19, "least_direct_gap_slope_with_log_volume_eV": -3.34, "log_moment_slope_with_log_volume": 0.32, "hydrostatic_bulk_modulus_GPa": 98.3}, "structure": {"cell": {"a": 5.115, "c": 5.824}, "sites": [["Ba", "1a", 0, 0, 0], ["Mn", "1d", "1/3", "2/3", 0.5], ["Te", "1f", "2/3", "1/3", 0.5], ["O", "6l", 0.0028, 0.386, 0.6854]], "relaxed_in": "r²SCAN+U (U = 1.7 eV on Mn)", "starting_structure": "a calculated one from the Alexandria database"}, "ground_state": {"method": "r²SCAN+U", "program": "dft", "energy_above_hull_meV_per_atom": 0, "band_gap_eV": 2.96, "band_gap_with_spin_orbit_eV": 2.95, "magnetic_order": "antiferromagnetic"}, "notes_on_the_results": {"notes": ["With 2% less and more volume (steps of 0.02 in ln V), and the shape and atoms relaxed, in the same magnetic order, the pressure changes by +2.06 and −1.87 GPa, which is a bulk modulus of 98.3 GPa. Each 1% of volume changes a by 0.22% and c by 0.57%.", "The r²SCAN+U gap changes by +63 meV when squeezed and by −64 meV when stretched, so dE/d ln V is −3.19 eV and dE/dP is 32.5 meV per GPa.", "The least direct gap changes by +66 meV when squeezed and by −67 meV when stretched, so its dE/d ln V is −3.34 eV and its dE/dP is 33.9 meV per GPa.", "The integral of the spin density's size, which is 0.38 μB per atom, changes by −0.62% when squeezed and by +0.65% when stretched, so d ln m/d ln V is 0.32."]}, "run_times": {"this_property": ["r²SCAN+U relaxation in a fixed cell, 7 runs (18 atoms, 150 k-points, spin-polarised): from 35 s (3 steps) to 72 s (5 steps) on 16 vCPUs (AMD EPYC), summing to 6.2 min.", "r²SCAN+U single point with band energies, 3 runs (18 atoms, 150 k-points, spin-polarised): from 30 s (bands at 48 k-points) to 41 s (bands at 58 k-points) on 16 vCPUs (AMD EPYC), summing to 1.8 min.", "Together these used 2.2 vCPU-hours."]}}